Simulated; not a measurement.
{"formula": "Ta3Nb4Co6", "space_group": "R-3m", "property": "magnetic ground state among collinear orders", "method": {"name": "r²SCAN", "program": "dft", "known_error": "On metals of V to Ni other than oxides and halides in our tests, it told rightly whether a magnet has a net moment or is an antiferromagnet in 82 of 96, made strong magnets' net moments 14% too large on average, and gave moments to 13 of 22 that have no magnetic order. Its competing phases and elements may have used any of our builds. Put on one zero, their energies agreed within 0.13 meV per atom in nine of ten, but about one magnetic run in fifty ended in another state."}, "notes": ["The moments are spins alone, and a site's is that within a sphere whose radius is about 0.4 of its atom's shortest bond.", "A label such as Ta2 counts that element's sites, in the structure's order.", "The values with spin–orbit coupling rest on a further run, with no atom moved and the spins started along c. All the others leave it out.", "r²SCAN puts the magnetic metals Cr, Fe and Co too low in energy beside many of their compounds, so one that has been made can seem unstable, most of all where that element is among its competing phases.", "Plain r²SCAN's moments in the antiferromagnetic metals that we tested were about right where the measured ones are large, but 1 to 2 μB too high where those are about 2 μB or less. Plain r²SCAN also gives moments, small or large, to many metals that have no magnetic order."], "caution": "Some of these results are doubtful; see the notes after them.", "structure": {"cell": {"a": 4.945, "c": 26.369}, "sites": [["Ta", "3a", 0, 0, 0], ["Ta", "6c", 0, 0, 0.4496], ["Nb", "6c", 0, 0, 0.1656], ["Nb", "6c", 0, 0, 0.3457], ["Co", "18h", 0.1629, 0.8371, 0.7453]], "relaxed_in": "r²SCAN", "starting_structure": "a calculated one from the Open Quantum Materials Database"}, "values": {"magnetic_order": "antiferromagnetic", "kind_of_order_is_decided_in_this_method": true, "net_moment_μB_per_formula_unit": 0.0, "site_moments_μB": {"Ta2": [0.05, -0.05], "Nb2": [0.06, -0.06], "Co": [1.09, -1.09, 0.88, -0.88]}, "with_spin_orbit": {"sizes_of_spin_moments_μB": {"Co": {"from": 0.85, "to": 1.09}}}, "without_it_on_the_same_k_points": {"sizes_of_spin_moments_μB": {"Co": {"from": 0.87, "to": 1.1}}}, "list_of_orders": [{"order": "parallel spins (1.3 μB on Co)", "energy_meV_per_magnetic_atom": 0}, {"order": "spins opposed in none of the Co–Co pairs at 2.39 Å, none at 2.52 Å, all at 4.45 Å and none at 4.76 Å", "energy_meV_per_magnetic_atom": 4.4}, {"order": "spins opposed in none of the Co–Co pairs at 2.39 Å, none at 2.52 Å, all at 4.45 Å and all at 4.76 Å", "energy_meV_per_magnetic_atom": 7.1}, {"order": "spins opposed in none of the Co–Co pairs at 2.39 Å, none at 2.52 Å, none at 4.45 Å and all at 4.76 Å (1.3 μB on Co)", "energy_meV_per_magnetic_atom": 8.4}, {"order": "the ground state's order (spins opposed in 2/3 of the Co–Co pairs at 2.39 Å, 2/3 at 2.52 Å, 1/3 at 4.45 Å and all at 4.76 Å)", "energy_meV_per_magnetic_atom": 14.9}]}, "ground_state": {"method": "r²SCAN", "program": "dft", "energy_above_hull_meV_per_atom": 43}, "notes_on_the_results": {"notes": ["By their coarse meshes of k-points, the list's energies can be several meV off.", "Another structure of this formula, one from OQMD in space group R-3m too but with its atoms arranged differently, lies 9 meV per atom below the crystal.", "Spins are opposed in 2/3 of the Co–Co pairs at 2.42 Å and in 2/3 at 2.53 Å.", "This is the lowest state found from 16 collinear starts. The list's distances and energies, per Co, are from rougher runs with fewer k-points, on the structure relaxed from parallel spins. With the two compared states relaxed and with the full k-points, this state lies 10.8 meV per Co below parallel spins. The list leaves out further states, from +8.8 up.", "In its magnetic order, a distortion strains the crystal by up to 1.5% and shifts atoms by up to 0.01 Å, which is averaged out in the structure that is given."]}}